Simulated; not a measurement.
{"material": "amorphous Si₆Se₉₄", "family": "infrared chalcogenide glasses", "design": {"base": "Se", "second": "Si", "second_percent": 6, "third": null, "third_percent": 0, "fourth": null, "fourth_percent": 0}, "nominal_atomic_percent": {"Se": 94.0, "Si": 6.0}, "method": "One cell of this glass, which learned potentials quenched from the melt and DFT then relaxed. One cell's values scatter about the glass's. The melts were cooled under a load, which was chosen to bring six trial glasses near their measured densities. So fast a quench leaves more disorder than a real glass has, and the composition may really crystallise or unmix. VASP then calculated the cells in r²SCAN+rVV10 at one k-point, without spin. A learned potential proposes how the ions follow a strain or a field, and directions in which it slides are pinned. That can leave one cell's modulus a fifth too high. The moduli are Voigt's averages, an upper bound. Neighbours are counted within 0.4 Å of the sum of their covalent radii but not across four-membered rings, and their means are over the atoms. The mean bond length averages each kind of bond's median. The formation energy is from the elements' crystals and molecules, with no correction. The electrons' responses are plain r²SCAN's. The spectrum is of independent electrons on a finer mesh, with the empty bands raised by HSE06's shift. Tauc's line is fitted where α is 100,000 to 400,000 per cm. The index is at 1550 nm, from that spectrum alone. The index leaves out the defects' absorption, below the Tauc gap or under 0.25 eV in r²SCAN. A nearly gapless cell's index can be a fifth from the others'.", "check_against_measurements": {"summary": "Against measurements on chalcogenide films and glasses, this method's mean error, and its root-mean-square error in a change, were: density 3% low and 4% (32 cases, and 1 with no value); Young's modulus 14% low and 20% (32 cases); index 7% high and 11% (18 cases); dielectric constant κ 4% high and 24% (8 cases, and 2 with no value); Tauc gap 22% low and 29% (27 cases). Over amorphous materials of all sorts, they were 1% high and 2% for 50 bond lengths, and 1% high and 13% for 53 coordination numbers. Between like materials the Tauc gap did no better than predicting no change. There were too few cases to judge dielectric constant κ. No formation energy or thermal conductivity was compared.", "properties": {"density": {"bar": "met", "least_change_taken_as_resolved": "10%"}, "Young's modulus": {"bar": "missed, with an error in a change of 20%, against a bar of 13% and 44% for predicting no change", "least_change_taken_as_resolved": "22%"}, "refractive index": {"bar": "missed, with an error in a change of 11%, against a bar of 3.5% and 22% for predicting no change", "least_change_taken_as_resolved": "13%"}, "mean bond length": {"bar": "missed, with an error in a change of 2.7% among films, against a bar of 2% and 22% for predicting no change", "least_change_taken_as_resolved": "4%"}, "mean coordination number": {"bar": "missed, with an error in a change of 13% (15% among films), against a bar of 10% and 69% for predicting no change", "least_change_taken_as_resolved": "17%"}}, "failed": {"Tauc gap, between like materials": "an error in a change of 29%, against a bar of 9% and 24% for predicting no change"}}, "atoms_in_the_cell": {"Se": 94, "Si": 6}, "density_g_per_cm3": 4.018, "youngs_modulus_gpa": 11.739, "mean_coordination": 2.1, "mean_bond_length_angstrom": 2.346, "formation_energy_ev_per_atom": 0.007, "bulk_modulus_gpa": 9.025, "shear_modulus_gpa": 4.574, "failures": [], "structure_from_the_learned_potential": {"cubic_cell_side_angstrom": 14.65, "positions_angstrom": {"Se": [[4.232, 6.466, 11.687], [2.381, 1.52, 8.394], [5.947, 12.377, 3.238], [11.869, 2.092, 4.645], [13.174, 7.697, 6.867], [4.743, 6.712, 9.336], [1.983, 12.053, 12.334], [7.494, 0.163, 9.855], [8.407, 10.655, 10.63], [9.723, 12.861, 7.81], [7.008, 4.565, 9.851], [11.467, 7.872, 3.099], [0.807, 10.88, 10.697], [2.743, 11.909, 5.361], [10.241, 13.313, 12.015], [6.441, 6.167, 14.544], [7.425, 1.959, 4.105], [0.091, 6.352, 4.234], [5.264, 2.452, 13.162], [4.675, 0.272, 12.475], [1.618, 5.156, 9.231], [5.241, 3.127, 9.417], [9.492, 7.154, 6.107], [0.412, 14.202, 4.203], [10.584, 13.026, 4.293], [10.116, 3.145, 8.514], [0.527, 7.311, 11.933], [4.29, 13.864, 14.549], [4.257, 13.44, 8.374], [2.708, 8.172, 12.077], [8.859, 3.186, 10.485], [2.933, 9.592, 8.215], [13.78, 8.168, 3.033], [12.935, 13.213, 9.418], [1.556, 5.939, 0.53], [3.217, 7.598, 1.143], [6.518, 12.917, 8.811], [3.665, 6.895, 3.319], [9.047, 13.504, 2.579], [10.289, 14.538, 0.912], [9.608, 4.9, 3.842], [9.757, 6.421, 12.808], [11.032, 7.571, 0.781], [13.321, 2.452, 2.651], [11.661, 11.641, 8.108], [7.965, 14.143, 12.035], [7.83, 4.064, 5.098], [13.757, 12.748, 13.364], [13.701, 13.033, 5.694], [11.795, 8.236, 8.701], [10.966, 5.4, 8.488], [4.472, 3.554, 2.547], [1.956, 7.753, 4.717], [11.961, 11.2, 1.519], [6.486, 12.7, 5.537], [10.898, 2.563, 13.693], [4.247, 11.647, 11.634], [13.556, 0.165, 2.437], [9.714, 8.814, 7.657], [7.43, 8.633, 11.296], [9.76, 2.215, 1.088], [11.474, 4.292, 5.166], [13.747, 3.031, 7.62], [14.51, 3.237, 0.146], [12.508, 4.216, 14.055], [13.754, 10.826, 4.76], [14.107, 11.387, 0.54], [5.004, 8.996, 9.164], [5.177, 10.144, 3.219], [12.396, 5.293, 10.413], [10.17, 14.452, 6.117], [0.907, 3.587, 10.886], [6.023, 12.356, 0.054], [2.919, 2.369, 1.288], [5.142, 10.51, 13.425], [12.484, 1.597, 10.81], [3.201, 3.324, 13.805], [14.201, 0.463, 14.039], [6.949, 9.037, 4.289], [8.166, 8.224, 2.496], [14.534, 0.789, 11.766], [8.79, 10.539, 14.403], [11.674, 9.881, 12.549], [14.575, 7.259, 14.237], [7.045, 6.165, 2.138], [2.424, 3.854, 5.78], [9.02, 7.037, 10.64], [14.615, 9.515, 6.53], [6.558, 2.527, 2.024], [8.204, 4.892, 13.625], [0.423, 12.463, 8.989], [5.775, 2.382, 7.191], [3.8, 9.904, 6.022], [3.724, 0.533, 4.872]], "Si": [[10.922, 9.756, 0.053], [1.331, 3.456, 7.746], [13.518, 3.409, 9.868], [3.612, 2.047, 6.564], [4.371, 13.335, 6.079], [9.739, 11.124, 12.402]]}}, "structure_relaxed_by_dft": {"cubic_cell_side_angstrom": 14.64, "positions_angstrom": {"Se": [[4.377, 6.43, 11.587], [2.385, 1.499, 8.317], [5.951, 12.519, 3.23], [11.897, 1.805, 4.41], [13.097, 7.813, 6.831], [4.823, 6.758, 9.223], [1.892, 11.964, 12.312], [7.323, 0.01, 9.777], [8.461, 10.621, 10.561], [9.659, 12.991, 7.838], [7.0, 4.437, 9.898], [11.502, 7.879, 3.125], [0.788, 10.781, 10.634], [2.683, 11.831, 5.265], [10.001, 13.369, 12.176], [6.533, 6.239, 14.588], [7.428, 1.808, 4.264], [0.082, 6.35, 4.189], [5.341, 2.556, 13.187], [4.527, 0.469, 12.489], [1.718, 5.121, 9.241], [5.194, 3.058, 9.406], [9.402, 7.271, 5.982], [0.531, 14.33, 4.869], [9.838, 12.77, 4.362], [10.11, 2.963, 8.622], [0.724, 7.396, 11.851], [4.157, 13.968, 14.54], [4.108, 13.372, 8.312], [2.945, 8.178, 12.084], [8.781, 3.0, 10.561], [2.935, 9.644, 8.163], [13.818, 8.152, 2.918], [12.853, 13.059, 9.444], [1.504, 6.027, 0.532], [3.248, 7.602, 1.143], [6.318, 12.728, 8.784], [3.659, 6.845, 3.305], [9.028, 13.54, 2.36], [10.965, 14.456, 1.318], [9.684, 4.666, 3.755], [9.808, 6.432, 12.774], [10.947, 7.513, 0.832], [13.701, 2.507, 2.936], [11.512, 11.607, 8.06], [7.698, 14.051, 12.015], [7.873, 4.002, 5.065], [13.473, 12.601, 13.295], [13.31, 13.12, 5.617], [11.713, 8.275, 8.659], [10.894, 5.214, 8.497], [4.751, 3.61, 2.608], [1.958, 7.708, 4.72], [11.823, 11.172, 1.571], [6.437, 12.709, 5.56], [10.915, 2.457, 13.557], [4.188, 11.834, 11.587], [0.073, 0.385, 2.66], [9.552, 8.784, 7.645], [7.392, 8.644, 11.229], [10.219, 2.059, 1.117], [11.488, 3.988, 5.118], [13.786, 3.099, 7.518], [14.401, 3.229, 0.226], [12.476, 4.176, 14.075], [13.575, 10.946, 4.706], [13.933, 11.314, 0.514], [4.992, 9.073, 9.14], [5.246, 10.244, 3.13], [12.431, 5.315, 10.304], [9.834, 14.5, 6.06], [0.919, 3.562, 10.86], [5.968, 12.559, 0.056], [3.017, 2.729, 1.337], [5.225, 10.699, 13.291], [12.467, 1.571, 10.654], [3.412, 3.717, 13.856], [14.004, 0.255, 13.94], [6.917, 9.13, 4.336], [8.253, 8.238, 2.643], [14.476, 0.732, 11.731], [8.641, 10.43, 14.392], [11.579, 9.895, 12.599], [0.02, 7.452, 14.125], [7.117, 6.2, 2.207], [2.5, 3.886, 5.736], [8.954, 6.994, 10.64], [14.508, 9.654, 6.475], [6.646, 2.234, 2.103], [8.271, 4.926, 13.696], [0.389, 12.438, 8.987], [5.806, 2.337, 7.198], [3.843, 9.901, 5.962], [3.744, 0.554, 4.782]], "Si": [[10.797, 9.703, 0.103], [1.396, 3.476, 7.699], [13.539, 3.403, 9.79], [3.655, 2.043, 6.497], [4.288, 13.303, 6.006], [9.625, 11.119, 12.44]]}}, "run_times": ["melt and quench on a learned NEP in LAMMPS, and an anneal on PET-MAD-S 1.6, 6 runs (100 atoms): 1,078 to 1,423 s each on 4 vCPUs (AMD EPYC).", "r²SCAN+rVV10 relaxation in VASP, 6 runs (100 atoms): 610 to 7,046 s each on 16 vCPUs (AMD EPYC).", "r²SCAN response to a field in VASP, 4 runs (100 atoms): 952 to 2,304 s each on 16 vCPUs (Intel Xeon).", "r²SCAN+rVV10 force constants in VASP, 4 runs (100 atoms): 396 to 721 s each on 16 vCPUs (AMD EPYC, Intel Xeon).", "r²SCAN+rVV10 elastic constants in VASP, 6 runs (100 atoms): 612 to 1,822 s each on 16 vCPUs (AMD EPYC, Intel Xeon).", "HSE06 levels in VASP, 4 runs (100 atoms): 154 to 221 s each on 16 vCPUs (AMD EPYC, Intel Xeon).", "r²SCAN optical spectrum in VASP, 4 runs (100 atoms): 415 to 696 s each on 16 vCPUs (AMD EPYC, Intel Xeon)."]}